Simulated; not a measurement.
{"material": "ScPd on 3C-SiC(001)", "family": "contacts to silicon carbide", "design": {"semiconductor": "3C-SiC", "face": "(001)", "contact": "ScPd"}, "name": "ScPd on 3C-SiC(001)", "semiconductor": "3C-SiC", "semiconductor_face": "(001)", "contact": "ScPd", "contact_structure": "relaxed from COD 1523179", "contact_space_group": "Pm-3m", "spin": "none, so any magnetic order is left out", "terminating_element": null, "segregated_element": null, "method": "Periodic cells of alternating semiconductor and contact, each with two interfaces and its own orientation of the contact, which takes the strain. The learned potential PET-MAD chose each cell's endings and arrangement. Our DFT code then relaxed all but the semiconductor's middle in r²SCAN (PAW, 480 eV). A barrier joins r²SCAN's Fermi level to the bulk's HSE06 band edges through the electrostatic potential in that middle, with spin–orbit coupling in the valence edge. It and the interface energy are means of the cell's two interfaces. The interface energy is against the bulk semiconductor and the strained contact, whose strain energy is the learned potential's, at the chemical potentials given, which are in the middle of any range that is left free, and against the pure element for any added atoms. That with no reservoir has each cell at the potentials that favour it least, of those that the two crystals allow. A relaxation has settled once its forces are under 0.12 eV/Å and the next step promises under 0.03 eV, or once they are under 0.35 eV/Å and two steps have gained under 0.03 eV.", "check_against_measurements": {"summary": "This method failed its comparison with measurements on such contacts. Against 8 published barriers of cleanly laid or reacted contacts on bare 6H-SiC, it was 0.39 eV off (root mean square), and 0.18 eV too high on average. Seven more, on oxygen-covered 3C-SiC, were 0.71 eV too low. Over all 15, the difference between two contacts was 0.51 eV off, which is worse than the 0.41 eV of predicting none, and had the right sign in only 12 of 23 pairs that differ by 0.2 eV or more. Most compounds, and interface energies, are unchecked. The calculated gaps are 0.11 to 0.14 eV under the measured ones in Hara's thesis (Kyoto University). So these values are this method's, and aren't known to be a real contact's.", "properties": {}}, "notes": ["every interface is clean and at 0 K; the search lets the outer 3 to 4 Å of each crystal mix, which for a reactive metal can take up most or all of the contact, as that may be only 11 Å thick", "the search is short and can miss the lowest arrangement, and the barriers have no image lowering or band bending", "the k-mesh is shifted to leave out the zone's centre, so states at a band's very edge aren't sampled; a negative barrier means that the Fermi level lies in the band, and its size is rough", "VASP supplied the band edges' small steps from the k-mesh to the true extrema, and the spin–orbit shift"], "caution": "Some of these results are doubtful; see the notes after them.", "electron_barrier_eV": 0.44, "hole_barrier_eV": 1.78, "hse06_band_gap_eV": 2.22, "interface_energy_J_per_m2": 1.27, "interface_energy_with_no_reservoir_J_per_m2": 1.96, "values_are": "means over the cells", "cells_without_a_result": 0, "barrier_standard_error_eV": 0.17, "barrier_standard_error_is": "from these cells' scatter", "chemical_potentials_against_the_elements_eV": {"Si": -0.36, "C": -0.36, "Sc": -0.93, "Pd": -0.93}, "cells": [{"contact_face": "(110)", "contact_strains_percent": [-0.8, -6.5], "area_angstrom2": 56.9, "formula": "C50Pd24Sc24Si54", "electron_barrier_eV": 0.38, "hole_barrier_eV": 1.84, "interface_energy_J_per_m2": 1.08, "rough_electron_barriers_at_the_semiconductors_upper_and_lower_faces_from_the_field_in_its_middle_eV": [0.1, 0.66], "k_mesh": [4, 4, 1], "largest_force_eV_per_angstrom": 0.035, "relaxation_settled": true, "thickest_mixed_layer_angstrom": 0.0, "contact_atoms": 48, "contact_atoms_over_3.6_angstrom_from_the_semiconductors": 32, "structure_from_the_learned_potential": {"lattice_angstrom": [[6.157, 0.0, 0.0], [0.0, 9.236, 0.0], [-1.532, 3.107, 34.201]], "species": ["Pd", "Pd", "Pd", "Pd", "Sc", "Sc", "Sc", "Sc", "Sc", "Sc", "Sc", "Sc", "Pd", "Pd", "Pd", "Pd", "C", "C", "Si", "Si", "Si", "Si", "Si", "Si", "C", "C", "C", "C", "C", "C", "Si", "Si", "Si", "Si", "Si", "Si", "C", "C", "C", "C", "C", "C", "Si", "Si", "Si", "Si", "Si", "Si", "C", "C", "C", "C", "C", "C", "Si", "Si", "Si", "Si", "Si", "Si", "C", "C", "C", "C", "C", "C", "Si", "Si", "Si", "Si", "Si", "Si", "C", "C", "C", "C", "C", "C", "Si", "Si", "Si", "Si", "Si", "Si", "C", "C", "C", "C", "C", "C", "Si", "Si", "Si", "Si", "Si", "Si", "C", "C", "C", "C", "C", "C", "Si", "Si", "Si", "Si", "Si", "Si", "C", "C", "C", "C", "C", "C", "Si", "Si", "Si", "Si", "Si", "Si", "Sc", "Sc", "Sc", "Sc", "Pd", "Pd", "Pd", "Pd", "Pd", "Pd", "Pd", "Pd", "Sc", "Sc", "Sc", "Sc", "Sc", "Pd", "Sc", "Pd", "Sc", "Pd", "Sc", "Pd", "Sc", "Pd", "Sc", "Pd", "Sc", "Pd", "Sc", "Pd"], "cartesian_positions_angstrom": [[1.534, 3.084, -13.285], [4.613, 3.084, -13.285], [4.613, 7.7, -13.392], [1.534, 7.7, -13.392], [3.074, 0.743, -13.03], [6.152, 5.422, -13.036], [3.073, 5.422, -13.031], [6.153, 0.743, -13.024], [3.078, 3.082, -10.83], [-0.0, 3.086, -10.83], [3.084, 7.701, -10.795], [0.006, 7.696, -10.795], [1.539, 0.609, -10.025], [4.62, 0.609, -10.025], [1.544, 5.556, -10.021], [4.62, 5.556, -10.021], [1.539, 3.086, -9.244], [4.618, 3.086, -9.244], [3.079, 0.074, -8.215], [0.002, 6.09, -8.212], [0.0, 0.074, -8.215], [3.08, 6.091, -8.212], [-0.001, 3.083, -8.126], [3.078, 3.084, -8.125], [-0.0, 7.701, -7.17], [3.078, 7.701, -7.17], [3.078, 1.548, -7.041], [3.078, 4.617, -7.039], [-0.0, 4.617, -7.04], [-0.001, 1.547, -7.041], [4.618, 7.699, -6.037], [1.54, 7.699, -6.037], [4.618, 4.626, -5.965], [1.539, 4.626, -5.965], [4.617, 1.536, -5.966], [1.539, 1.536, -5.966], [1.539, 3.08, -4.89], [1.539, 6.175, -4.911], [1.539, -0.014, -4.912], [4.617, 3.081, -4.89], [4.618, 6.175, -4.911], [4.618, -0.014, -4.912], [3.079, 0.0, -3.81], [3.079, 3.079, -3.81], [3.079, 6.157, -3.81], [6.157, 0.0, -3.81], [6.157, 3.079, -3.81], [6.157, 6.157, -3.81], [3.079, 1.539, -2.721], [3.079, 4.618, -2.721], [3.079, 7.696, -2.721], [6.157, 1.539, -2.721], [6.157, 4.618, -2.721], [6.157, 7.696, -2.721], [4.618, 7.696, -1.633], [4.618, 1.539, -1.633], [4.618, 4.618, -1.633], [1.539, 7.696, -1.633], [1.539, 1.539, -1.633], [1.539, 4.618, -1.633], [4.618, 0.0, -0.544], [4.618, 3.079, -0.544], [4.618, 6.157, -0.544], [1.539, 0.0, -0.544], [1.539, 3.079, -0.544], [1.539, 6.157, -0.544], [0.0, 6.157, 0.544], [0.0, 0.0, 0.544], [0.0, 3.079, 0.544], [3.079, 6.157, 0.544], [3.079, 0.0, 0.544], [3.079, 3.079, 0.544], [0.0, 7.696, 1.633], [0.0, 1.539, 1.633], [0.0, 4.618, 1.633], [3.079, 7.696, 1.633], [3.079, 1.539, 1.633], [3.079, 4.618, 1.633], [1.539, 4.618, 2.721], [1.539, 7.696, 2.721], [1.539, 1.539, 2.721], [4.618, 4.618, 2.721], [4.618, 7.696, 2.721], [4.618, 1.539, 2.721], [1.539, 6.157, 3.81], [1.539, 0.0, 3.81], [1.539, 3.079, 3.81], [4.618, 6.157, 3.81], [4.618, 0.0, 3.81], [4.618, 3.079, 3.81], [3.079, 3.087, 4.893], [3.079, 6.157, 4.9], [3.079, -0.015, 4.894], [6.158, 3.087, 4.893], [6.158, 6.157, 4.9], [6.158, -0.015, 4.894], [6.157, 1.535, 5.962], [3.079, 1.535, 5.962], [6.157, 4.629, 6.006], [3.079, 4.629, 6.006], [6.157, 7.682, 6.018], [3.078, 7.682, 6.017], [1.539, 1.535, 7.025], [4.618, 1.535, 7.025], [1.54, 4.628, 7.096], [4.619, 4.628, 7.096], [1.54, 7.678, 7.113], [4.618, 7.678, 7.113], [4.618, 3.065, 8.122], [1.539, 3.065, 8.122], [4.617, 0.009, 8.145], [1.539, 0.009, 8.145], [1.541, 6.146, 8.254], [4.619, 6.147, 8.254], [0.0, 2.866, 9.171], [3.079, 2.866, 9.171], [6.157, 0.266, 9.178], [3.078, 0.266, 9.178], [6.159, 6.106, 9.378], [3.08, 6.106, 9.378], [1.54, 8.298, 11.119], [4.619, 8.298, 11.118], [4.618, 4.037, 11.184], [1.539, 4.037, 11.184], [6.154, 1.564, 11.249], [3.075, 1.564, 11.249], [6.154, 6.177, 11.812], [3.076, 6.177, 11.812], [6.157, 8.514, 13.596], [3.077, 8.514, 13.596], [6.156, 3.842, 13.63], [3.078, 3.842, 13.63], [1.54, 1.553, 13.61], [4.618, 1.552, 13.61], [1.54, 6.184, 14.043], [4.618, 6.186, 14.043], [4.622, 3.845, 16.183], [0.001, 6.184, 16.437], [4.619, 8.524, 16.178], [0.002, 1.568, 15.994], [1.544, 3.845, 16.186], [3.08, 6.184, 16.437], [1.54, 8.523, 16.175], [3.081, 1.568, 15.994], [4.621, 1.572, 18.49], [0.001, 3.88, 18.725], [4.62, 6.186, 18.674], [-0.0, 8.5, 18.716], [1.542, 1.569, 18.489], [3.079, 3.88, 18.725], [1.542, 6.189, 18.674], [3.079, 8.5, 18.716]]}, "structure_relaxed_in_r2scan": {"lattice_angstrom": [[6.157, 0.0, 0.0], [0.0, 9.236, 0.0], [-1.533, 3.098, 34.354]], "species": ["Pd", "Pd", "Pd", "Pd", "Sc", "Sc", "Sc", "Sc", "Sc", "Sc", "Sc", "Sc", "Pd", "Pd", "Pd", "Pd", "C", "C", "Si", "Si", "Si", "Si", "Si", "Si", "C", "C", "C", "C", "C", "C", "Si", "Si", "Si", "Si", "Si", "Si", "C", "C", "C", "C", "C", "C", "Si", "Si", "Si", "Si", "Si", "Si", "C", "C", "C", "C", "C", "C", "Si", "Si", "Si", "Si", "Si", "Si", "C", "C", "C", "C", "C", "C", "Si", "Si", "Si", "Si", "Si", "Si", "C", "C", "C", "C", "C", "C", "Si", "Si", "Si", "Si", "Si", "Si", "C", "C", "C", "C", "C", "C", "Si", "Si", "Si", "Si", "Si", "Si", "C", "C", "C", "C", "C", "C", "Si", "Si", "Si", "Si", "Si", "Si", "C", "C", "C", "C", "C", "C", "Si", "Si", "Si", "Si", "Si", "Si", "Sc", "Sc", "Sc", "Sc", "Pd", "Pd", "Pd", "Pd", "Pd", "Pd", "Pd", "Pd", "Sc", "Sc", "Sc", "Sc", "Sc", "Pd", "Sc", "Pd", "Sc", "Pd", "Sc", "Pd", "Sc", "Pd", "Sc", "Pd", "Sc", "Pd", "Sc", "Pd"], "cartesian_positions_angstrom": [[1.534, 3.08, -13.292], [4.612, 3.08, -13.292], [4.612, 7.698, -13.486], [1.533, 7.698, -13.486], [3.072, 0.718, -13.016], [6.151, 5.442, -13.016], [3.072, 5.442, -13.016], [6.151, 0.718, -13.016], [3.078, 3.08, -10.805], [-0.001, 3.08, -10.805], [3.08, 7.698, -10.757], [0.002, 7.698, -10.757], [1.539, 0.594, -10.022], [4.618, 0.594, -10.022], [1.539, 5.565, -10.022], [4.617, 5.565, -10.022], [1.538, 3.08, -9.239], [4.617, 3.08, -9.239], [3.078, 0.062, -8.196], [-0.001, 6.096, -8.196], [-0.001, 0.062, -8.196], [3.078, 6.096, -8.196], [-0.001, 3.08, -8.128], [3.078, 3.08, -8.128], [-0.001, 7.697, -7.158], [3.078, 7.697, -7.158], [3.078, 1.548, -7.04], [3.078, 4.611, -7.04], [-0.001, 4.611, -7.04], [-0.0, 1.548, -7.04], [4.617, 7.697, -6.038], [1.539, 7.697, -6.038], [4.617, 4.621, -5.969], [1.539, 4.621, -5.969], [4.617, 1.537, -5.97], [1.539, 1.537, -5.97], [1.539, 3.079, -4.884], [1.539, 6.171, -4.908], [1.539, -0.012, -4.907], [4.618, 3.079, -4.884], [4.618, 6.171, -4.908], [4.618, -0.012, -4.907], [3.079, 0.0, -3.81], [3.079, 3.079, -3.81], [3.079, 6.157, -3.81], [6.157, 0.0, -3.81], [6.157, 3.079, -3.81], [6.157, 6.157, -3.81], [3.079, 1.539, -2.721], [3.079, 4.618, -2.721], [3.079, 7.696, -2.721], [6.157, 1.539, -2.721], [6.157, 4.618, -2.721], [6.157, 7.696, -2.721], [4.618, 7.696, -1.633], [4.618, 1.539, -1.633], [4.618, 4.618, -1.633], [1.539, 7.696, -1.633], [1.539, 1.539, -1.633], [1.539, 4.618, -1.633], [4.618, 0.0, -0.544], [4.618, 3.079, -0.544], [4.618, 6.157, -0.544], [1.539, 0.0, -0.544], [1.539, 3.079, -0.544], [1.539, 6.157, -0.544], [0.0, 6.157, 0.544], [0.0, 0.0, 0.544], [0.0, 3.079, 0.544], [3.079, 6.157, 0.544], [3.079, 0.0, 0.544], [3.079, 3.079, 0.544], [0.0, 7.696, 1.633], [0.0, 1.539, 1.633], [0.0, 4.618, 1.633], [3.079, 7.696, 1.633], [3.079, 1.539, 1.633], [3.079, 4.618, 1.633], [1.539, 4.618, 2.721], [1.539, 7.696, 2.721], [1.539, 1.539, 2.721], [4.618, 4.618, 2.721], [4.618, 7.696, 2.721], [4.618, 1.539, 2.721], [1.539, 6.157, 3.81], [1.539, 0.0, 3.81], [1.539, 3.079, 3.81], [4.618, 6.157, 3.81], [4.618, 0.0, 3.81], [4.618, 3.079, 3.81], [3.079, 3.09, 4.894], [3.079, 6.158, 4.901], [3.079, -0.011, 4.895], [6.157, 3.09, 4.894], [6.157, 6.158, 4.901], [6.157, -0.011, 4.895], [6.157, 1.54, 5.955], [3.079, 1.54, 5.955], [6.157, 4.633, 6.004], [3.079, 4.633, 6.004], [6.157, 7.684, 6.008], [3.079, 7.684, 6.008], [1.54, 1.54, 7.021], [4.618, 1.54, 7.021], [1.54, 4.636, 7.101], [4.618, 4.636, 7.1], [1.54, 7.682, 7.106], [4.618, 7.682, 7.107], [4.618, 3.063, 8.111], [1.54, 3.063, 8.111], [4.618, 0.021, 8.117], [1.54, 0.021, 8.117], [1.54, 6.157, 8.263], [4.618, 6.156, 8.263], [0.0, 2.939, 9.183], [3.079, 2.939, 9.183], [6.158, 0.159, 9.188], [3.079, 0.159, 9.188], [6.157, 6.142, 9.401], [3.079, 6.142, 9.401], [1.54, 8.301, 11.214], [4.618, 8.301, 11.214], [4.618, 4.031, 11.222], [1.54, 4.031, 11.222], [6.158, 1.555, 11.201], [3.079, 1.555, 11.201], [6.158, 6.169, 11.875], [3.079, 6.169, 11.875], [6.158, 8.499, 13.649], [3.079, 8.499, 13.649], [6.158, 3.842, 13.652], [3.079, 3.842, 13.652], [1.54, 1.552, 13.61], [4.618, 1.552, 13.61], [1.54, 6.171, 14.144], [4.618, 6.172, 14.144], [4.619, 3.839, 16.27], [0.001, 6.178, 16.619], [4.619, 8.514, 16.266], [0.001, 1.559, 15.95], [1.54, 3.839, 16.27], [3.079, 6.178, 16.619], [1.54, 8.514, 16.265], [3.079, 1.559, 15.95], [4.619, 1.56, 18.548], [0.001, 3.867, 18.846], [4.619, 6.178, 18.83], [0.001, 8.488, 18.846], [1.54, 1.559, 18.548], [3.079, 3.867, 18.846], [1.54, 6.178, 18.83], [3.079, 8.488, 18.846]]}}, {"contact_face": "(210)", "contact_strains_percent": [4.5, -6.5], "area_angstrom2": 47.4, "formula": "C45Pd18Sc16Si49", "electron_barrier_eV": 0.67, "hole_barrier_eV": 1.55, "interface_energy_J_per_m2": 1.36, "rough_electron_barriers_at_the_semiconductors_upper_and_lower_faces_from_the_field_in_its_middle_eV": [0.16, 1.17], "k_mesh": [4, 4, 1], "largest_force_eV_per_angstrom": 0.105, "relaxation_settled": true, "thickest_mixed_layer_angstrom": 0.0, "contact_atoms": 34, "contact_atoms_over_3.6_angstrom_from_the_semiconductors": 22, "structure_from_the_learned_potential": {"lattice_angstrom": [[3.079, 6.157, 0.0], [-6.157, 3.079, 0.0], [-0.047, 3.092, 33.886]], "species": ["Sc", "Sc", "Pd", "Pd", "Sc", "Sc", "Pd", "Pd", "Pd", "Sc", "Si", "Si", "Si", "Si", "C", "C", "C", "C", "C", "Si", "Si", "Si", "Si", "Si", "C", "C", "C", "C", "C", "Si", "Si", "Si", "Si", "Si", "C", "C", "C", "C", "C", "Si", "Si", "Si", "Si", "Si", "C", "C", "C", "C", "C", "Si", "Si", "Si", "Si", "Si", "C", "C", "C", "C", "C", "Si", "Si", "Si", "Si", "Si", "C", "C", "C", "C", "C", "Si", "Si", "Si", "Si", "Si", "C", "C", "C", "C", "C", "Si", "Si", "Si", "Si", "Si", "C", "C", "C", "C", "C", "Si", "Si", "Si", "Si", "Si", "C", "C", "C", "C", "C", "Si", "Si", "Si", "Si", "Si", "Sc", "Pd", "Pd", "Pd", "Sc", "Sc", "Pd", "Pd", "Sc", "Sc", "Pd", "Pd", "Sc", "Sc", "Pd", "Pd", "Sc", "Sc", "Pd", "Pd", "Sc", "Sc", "Pd", "Pd"], "cartesian_positions_angstrom": [[-0.377, 6.813, -14.512], [-1.909, 3.824, -14.412], [-2.935, 6.41, -13.946], [-4.604, 3.05, -13.87], [2.177, 5.642, -12.92], [0.585, 2.507, -12.754], [-2.273, 1.862, -12.489], [-0.36, 4.973, -12.293], [-3.166, 4.502, -12.0], [-1.547, 7.651, -10.84], [1.533, 4.643, -10.416], [-1.226, 1.552, -10.353], [-1.573, 4.627, -10.278], [-4.785, 4.596, -10.251], [1.54, 6.171, -9.278], [1.528, 3.123, -9.255], [-4.632, 3.061, -9.246], [-1.52, 3.062, -9.249], [-1.544, 6.141, -9.247], [-0.014, 6.176, -8.195], [-3.101, 3.063, -8.194], [-3.064, 6.167, -8.184], [-3.065, 9.213, -8.175], [0.006, 3.099, -8.142], [-3.081, 4.614, -7.092], [-3.08, 1.542, -7.083], [-0.004, 1.537, -7.078], [0.006, 4.64, -7.075], [-3.082, 7.691, -7.071], [-1.543, 4.625, -5.996], [-4.616, 4.614, -5.996], [-1.542, 1.541, -5.992], [-1.539, 7.696, -5.99], [1.539, 4.619, -5.985], [-4.618, 3.078, -4.897], [1.539, 3.076, -4.898], [1.54, 6.16, -4.896], [-1.54, 3.082, -4.901], [-1.54, 6.16, -4.897], [0.0, 6.157, -3.81], [-3.079, 3.079, -3.81], [-3.079, 6.157, -3.81], [0.0, 0.0, -3.81], [0.0, 3.079, -3.81], [-3.079, 1.539, -2.721], [-3.079, 4.618, -2.721], [-3.079, 7.696, -2.721], [0.0, 1.539, -2.721], [0.0, 4.618, -2.721], [1.539, 4.618, -1.633], [-1.539, 1.539, -1.633], [-1.539, 4.618, -1.633], [-1.539, 7.696, -1.633], [-4.618, 4.618, -1.633], [1.539, 6.157, -0.544], [-1.539, 3.079, -0.544], [-1.539, 6.157, -0.544], [-4.618, 3.079, -0.544], [1.539, 3.079, -0.544], [-3.079, 6.157, 0.544], [0.0, 0.0, 0.544], [0.0, 3.079, 0.544], [0.0, 6.157, 0.544], [-3.079, 3.079, 0.544], [-3.079, 7.696, 1.633], [0.0, 1.539, 1.633], [0.0, 4.618, 1.633], [-3.079, 1.539, 1.633], [-3.079, 4.618, 1.633], [-1.539, 4.618, 2.721], [-1.539, 7.696, 2.721], [-4.618, 4.618, 2.721], [1.539, 4.618, 2.721], [-1.539, 1.539, 2.721], [-1.539, 6.157, 3.81], [-4.618, 3.079, 3.81], [1.539, 3.079, 3.81], [1.539, 6.157, 3.81], [-1.539, 3.079, 3.81], [0.002, 3.075, 4.9], [0.004, 6.152, 4.894], [-3.08, 3.071, 4.901], [-3.081, 6.162, 4.891], [-0.0, -0.001, 4.897], [-3.079, 4.629, 5.978], [-3.085, 7.698, 5.994], [0.024, 4.618, 5.995], [-0.008, 7.674, 5.999], [-0.009, 1.534, 6.0], [-1.529, 4.622, 7.038], [-4.618, 4.63, 7.067], [-1.556, 7.684, 7.078], [-1.549, 1.512, 7.089], [1.558, 4.62, 7.102], [-1.566, 3.08, 8.094], [-4.603, 3.082, 8.115], [-1.557, 6.135, 8.157], [1.544, 3.1, 8.209], [1.554, 6.13, 8.258], [-0.085, 3.056, 9.18], [-3.072, 3.222, 9.212], [-6.032, 3.214, 9.299], [-0.09, 6.194, 9.3], [-3.042, 5.808, 9.313], [1.604, 4.624, 10.552], [0.08, 1.739, 11.041], [-2.716, 1.663, 11.063], [-0.917, 4.427, 11.398], [-1.978, 7.084, 11.743], [-3.639, 4.202, 11.775], [2.953, 6.071, 12.996], [1.542, 3.377, 13.01], [-1.156, 2.607, 13.422], [0.357, 5.747, 13.486], [-3.716, 2.046, 14.166], [-2.203, 5.069, 14.134], [-3.22, 7.494, 15.054], [-4.815, 4.45, 14.919], [-1.281, 0.751, 15.748], [0.267, 3.875, 15.728], [-0.76, 6.302, 16.486], [-2.322, 3.225, 16.399], [-4.91, 2.601, 17.161], [-3.362, 5.655, 17.211], [1.7, 5.048, 18.024], [0.137, 2.008, 17.87], [-2.442, 1.319, 18.745], [-0.889, 4.477, 18.694]]}, "structure_relaxed_in_r2scan": {"lattice_angstrom": [[3.079, 6.157, 0.0], [-6.157, 3.079, 0.0], [-0.055, 3.112, 33.876]], "species": ["Sc", "Sc", "Pd", "Pd", "Sc", "Sc", "Pd", "Pd", "Pd", "Sc", "Si", "Si", "Si", "Si", "C", "C", "C", "C", "C", "Si", "Si", "Si", "Si", "Si", "C", "C", "C", "C", "C", "Si", "Si", "Si", "Si", "Si", "C", "C", "C", "C", "C", "Si", "Si", "Si", "Si", "Si", "C", "C", "C", "C", "C", "Si", "Si", "Si", "Si", "Si", "C", "C", "C", "C", "C", "Si", "Si", "Si", "Si", "Si", "C", "C", "C", "C", "C", "Si", "Si", "Si", "Si", "Si", "C", "C", "C", "C", "C", "Si", "Si", "Si", "Si", "Si", "C", "C", "C", "C", "C", "Si", "Si", "Si", "Si", "Si", "C", "C", "C", "C", "C", "Si", "Si", "Si", "Si", "Si", "Sc", "Pd", "Pd", "Pd", "Sc", "Sc", "Pd", "Pd", "Sc", "Sc", "Pd", "Pd", "Sc", "Sc", "Pd", "Pd", "Sc", "Sc", "Pd", "Pd", "Sc", "Sc", "Pd", "Pd"], "cartesian_positions_angstrom": [[-0.335, 6.768, -14.538], [-1.911, 3.81, -14.417], [-2.906, 6.454, -13.929], [-4.62, 3.008, -13.848], [2.168, 5.638, -12.858], [0.569, 2.474, -12.734], [-2.269, 1.854, -12.496], [-0.35, 4.892, -12.306], [-3.163, 4.512, -12.031], [-1.534, 7.677, -10.799], [1.572, 4.633, -10.391], [-1.255, 1.536, -10.345], [-1.56, 4.635, -10.292], [-4.774, 4.599, -10.255], [1.539, 6.164, -9.265], [1.532, 3.118, -9.243], [-4.636, 3.072, -9.231], [-1.522, 3.071, -9.264], [-1.536, 6.135, -9.241], [-0.01, 6.178, -8.184], [-3.099, 3.067, -8.188], [-3.063, 6.166, -8.175], [-3.069, 9.212, -8.163], [0.006, 3.102, -8.141], [-3.078, 4.614, -7.086], [-3.079, 1.545, -7.076], [-0.006, 1.539, -7.077], [0.006, 4.639, -7.068], [-3.081, 7.69, -7.062], [-1.542, 4.623, -5.992], [-4.616, 4.616, -5.994], [-1.541, 1.542, -5.99], [-1.538, 7.697, -5.988], [1.54, 4.618, -5.982], [-4.618, 3.079, -4.895], [1.538, 3.076, -4.895], [1.54, 6.16, -4.893], [-1.54, 3.082, -4.897], [-1.539, 6.159, -4.894], [0.0, 6.157, -3.81], [-3.079, 3.079, -3.81], [-3.079, 6.157, -3.81], [0.0, 0.0, -3.81], [0.0, 3.079, -3.81], [-3.079, 1.539, -2.721], [-3.079, 4.618, -2.721], [-3.079, 7.696, -2.721], [0.0, 1.539, -2.721], [0.0, 4.618, -2.721], [1.539, 4.618, -1.633], [-1.539, 1.539, -1.633], [-1.539, 4.618, -1.633], [-1.539, 7.696, -1.633], [-4.618, 4.618, -1.633], [1.539, 6.157, -0.544], [-1.539, 3.079, -0.544], [-1.539, 6.157, -0.544], [-4.618, 3.079, -0.544], [1.539, 3.079, -0.544], [-3.079, 6.157, 0.544], [0.0, 0.0, 0.544], [0.0, 3.079, 0.544], [0.0, 6.157, 0.544], [-3.079, 3.079, 0.544], [-3.079, 7.696, 1.633], [0.0, 1.539, 1.633], [0.0, 4.618, 1.633], [-3.079, 1.539, 1.633], [-3.079, 4.618, 1.633], [-1.539, 4.618, 2.721], [-1.539, 7.696, 2.721], [-4.618, 4.618, 2.721], [1.539, 4.618, 2.721], [-1.539, 1.539, 2.721], [-1.539, 6.157, 3.81], [-4.618, 3.079, 3.81], [1.539, 3.079, 3.81], [1.539, 6.157, 3.81], [-1.539, 3.079, 3.81], [-0.001, 3.075, 4.899], [0.003, 6.152, 4.893], [-3.08, 3.072, 4.901], [-3.082, 6.161, 4.889], [-0.001, 0.0, 4.898], [-3.081, 4.63, 5.98], [-3.088, 7.697, 5.986], [0.019, 4.615, 5.989], [-0.009, 7.675, 5.997], [-0.012, 1.536, 6.002], [-1.528, 4.617, 7.042], [-4.62, 4.628, 7.071], [-1.563, 7.686, 7.075], [-1.56, 1.514, 7.098], [1.555, 4.619, 7.098], [-1.567, 3.08, 8.108], [-4.604, 3.08, 8.111], [-1.56, 6.134, 8.151], [1.542, 3.103, 8.219], [1.539, 6.126, 8.257], [-0.084, 3.023, 9.199], [-3.088, 3.206, 9.225], [-6.033, 3.201, 9.29], [-0.1, 6.233, 9.295], [-3.042, 5.821, 9.317], [1.606, 4.653, 10.55], [0.079, 1.716, 11.062], [-2.74, 1.641, 11.05], [-0.885, 4.461, 11.345], [-1.98, 7.107, 11.721], [-3.622, 4.251, 11.749], [2.952, 6.03, 13.029], [1.59, 3.41, 13.023], [-1.116, 2.624, 13.39], [0.353, 5.785, 13.497], [-3.662, 2.117, 14.111], [-2.187, 5.043, 14.078], [-3.174, 7.476, 15.073], [-4.821, 4.468, 14.924], [-1.273, 0.692, 15.778], [0.326, 3.94, 15.733], [-0.764, 6.33, 16.517], [-2.272, 3.215, 16.34], [-4.872, 2.67, 17.131], [-3.375, 5.592, 17.214], [1.726, 5.051, 17.998], [0.119, 2.027, 17.857], [-2.451, 1.294, 18.78], [-0.871, 4.512, 18.689]]}}, {"contact_face": "(100)", "contact_strains_percent": [-6.5, -6.5], "area_angstrom2": 37.9, "formula": "C40Pd16Sc20Si36", "electron_barrier_eV": -0.0, "hole_barrier_eV": 2.22, "interface_energy_J_per_m2": 1.28, "k_mesh": [4, 4, 1], "largest_force_eV_per_angstrom": 0.078, "relaxation_settled": true, "thickest_mixed_layer_angstrom": 0.0, "contact_atoms": 36, "contact_atoms_over_3.6_angstrom_from_the_semiconductors": 20, "structure_from_the_learned_potential": {"lattice_angstrom": [[6.157, 0.0, 0.0], [0.0, 6.157, 0.0], [1.534, -1.557, 36.445]], "species": ["Pd", "Pd", "Pd", "Pd", "Sc", "Sc", "Sc", "Sc", "C", "C", "C", "C", "Si", "Si", "Si", "Si", "C", "C", "C", "C", "Si", "Si", "Si", "Si", "C", "C", "C", "C", "Si", "Si", "Si", "Si", "C", "C", "C", "C", "Si", "Si", "Si", "Si", "C", "C", "C", "C", "Si", "Si", "Si", "Si", "C", "C", "C", "C", "Si", "Si", "Si", "Si", "C", "C", "C", "C", "Si", "Si", "Si", "Si", "C", "C", "C", "C", "Si", "Si", "Si", "Si", "C", "C", "C", "C", "Si", "Si", "Si", "Si", "C", "C", "C", "C", "Sc", "Sc", "Sc", "Sc", "Pd", "Pd", "Pd", "Pd", "Sc", "Sc", "Sc", "Sc", "Pd", "Pd", "Pd", "Pd", "Sc", "Sc", "Sc", "Sc", "Pd", "Pd", "Pd", "Pd", "Sc", "Sc", "Sc", "Sc"], "cartesian_positions_angstrom": [[1.543, 3.085, -12.314], [4.621, 3.085, -12.313], [1.543, 0.007, -12.312], [4.621, 0.007, -12.312], [6.159, 4.622, -10.42], [3.089, 1.543, -10.42], [0.01, 1.544, -10.42], [3.08, 4.621, -10.42], [4.618, 6.161, -9.376], [1.54, 6.161, -9.376], [4.618, 3.083, -9.376], [1.54, 3.083, -9.376], [6.157, 6.161, -8.174], [3.079, 3.083, -8.174], [3.079, 6.161, -8.174], [6.157, 3.082, -8.174], [3.078, 4.622, -7.082], [6.156, 1.543, -7.082], [3.078, 1.543, -7.083], [-0.0, 4.622, -7.083], [4.617, 1.542, -5.986], [1.539, 4.62, -5.986], [1.539, 1.542, -5.986], [4.618, 4.62, -5.986], [1.539, 0.002, -4.906], [1.539, 3.08, -4.906], [4.617, 0.002, -4.905], [4.617, 3.081, -4.905], [3.079, 3.079, -3.81], [3.079, 0.0, -3.81], [6.157, 3.079, -3.81], [6.157, 0.0, -3.81], [3.079, 4.618, -2.721], [3.079, 1.539, -2.721], [6.157, 4.618, -2.721], [6.157, 1.539, -2.721], [4.618, 1.539, -1.633], [4.618, 4.618, -1.633], [1.539, 1.539, -1.633], [1.539, 4.618, -1.633], [4.618, 3.079, -0.544], [4.618, 0.0, -0.544], [1.539, 3.079, -0.544], [1.539, 0.0, -0.544], [0.0, 0.0, 0.544], [0.0, 3.079, 0.544], [3.079, 0.0, 0.544], [3.079, 3.079, 0.544], [0.0, 1.539, 1.633], [0.0, 4.618, 1.633], [3.079, 1.539, 1.633], [3.079, 4.618, 1.633], [1.539, 4.618, 2.721], [1.539, 1.539, 2.721], [4.618, 4.618, 2.721], [4.618, 1.539, 2.721], [1.539, 0.0, 3.81], [1.539, 3.079, 3.81], [4.618, 0.0, 3.81], [4.618, 3.079, 3.81], [3.079, 3.077, 4.896], [3.079, -0.002, 4.896], [6.158, 3.077, 4.896], [6.157, -0.001, 4.896], [3.078, 1.537, 5.991], [3.08, 4.616, 5.991], [-0.0, 4.616, 5.992], [6.158, 1.538, 5.992], [4.618, 4.613, 7.073], [1.54, 1.535, 7.073], [1.54, 4.613, 7.071], [4.618, 1.535, 7.072], [4.618, 6.153, 8.168], [1.54, -0.005, 8.168], [4.618, 3.073, 8.168], [1.539, 3.074, 8.168], [3.079, 3.074, 9.258], [3.079, -0.005, 9.258], [0.001, -0.005, 9.259], [0.0, 3.074, 9.259], [3.074, 1.536, 10.46], [3.074, 4.615, 10.461], [6.153, 4.615, 10.461], [6.153, 1.536, 10.461], [1.543, 3.075, 11.51], [1.543, -0.003, 11.51], [4.621, -0.002, 11.51], [4.621, 3.077, 11.51], [0.002, 1.535, 13.405], [0.002, 4.614, 13.405], [3.081, 4.614, 13.406], [3.081, 1.535, 13.406], [1.541, -0.004, 15.186], [1.541, 3.075, 15.186], [4.62, -0.004, 15.186], [4.62, 3.075, 15.186], [3.078, 1.535, 17.001], [3.078, 4.613, 17.002], [-0.0, 1.535, 17.002], [-0.0, 4.613, 17.002], [1.54, -0.007, 18.766], [1.54, 3.071, 18.766], [4.619, -0.007, 18.766], [4.619, 3.071, 18.766], [3.077, 1.532, 20.534], [3.077, 4.61, 20.534], [-0.001, 1.532, 20.534], [-0.001, 4.61, 20.533], [1.539, -0.01, 22.346], [1.539, 3.069, 22.346], [4.618, -0.01, 22.346], [4.618, 3.069, 22.346]]}, "structure_relaxed_in_r2scan": {"lattice_angstrom": [[6.157, 0.0, 0.0], [0.0, 6.157, 0.0], [1.538, -1.547, 36.833]], "species": ["Pd", "Pd", "Pd", "Pd", "Sc", "Sc", "Sc", "Sc", "C", "C", "C", "C", "Si", "Si", "Si", "Si", "C", "C", "C", "C", "Si", "Si", "Si", "Si", "C", "C", "C", "C", "Si", "Si", "Si", "Si", "C", "C", "C", "C", "Si", "Si", "Si", "Si", "C", "C", "C", "C", "Si", "Si", "Si", "Si", "C", "C", "C", "C", "Si", "Si", "Si", "Si", "C", "C", "C", "C", "Si", "Si", "Si", "Si", "C", "C", "C", "C", "Si", "Si", "Si", "Si", "C", "C", "C", "C", "Si", "Si", "Si", "Si", "C", "C", "C", "C", "Sc", "Sc", "Sc", "Sc", "Pd", "Pd", "Pd", "Pd", "Sc", "Sc", "Sc", "Sc", "Pd", "Pd", "Pd", "Pd", "Sc", "Sc", "Sc", "Sc", "Pd", "Pd", "Pd", "Pd", "Sc", "Sc", "Sc", "Sc"], "cartesian_positions_angstrom": [[1.541, 3.081, -12.457], [4.619, 3.081, -12.456], [1.541, 0.002, -12.457], [4.619, 0.002, -12.456], [6.154, 4.619, -10.444], [3.084, 1.54, -10.444], [0.006, 1.54, -10.444], [3.075, 4.618, -10.444], [4.618, 6.158, -9.348], [1.54, 6.158, -9.347], [4.618, 3.079, -9.348], [1.54, 3.079, -9.347], [6.157, 6.158, -8.171], [3.079, 3.079, -8.171], [3.079, 6.158, -8.171], [6.157, 3.079, -8.171], [3.079, 4.618, -7.077], [6.157, 1.54, -7.077], [3.079, 1.54, -7.077], [0.001, 4.618, -7.077], [4.618, 1.539, -5.99], [1.54, 4.618, -5.99], [1.539, 1.539, -5.99], [4.618, 4.618, -5.99], [1.539, -0.0, -4.902], [1.539, 3.079, -4.902], [4.618, -0.0, -4.902], [4.618, 3.078, -4.902], [3.079, 3.079, -3.81], [3.079, 0.0, -3.81], [6.157, 3.079, -3.81], [6.157, 0.0, -3.81], [3.079, 4.618, -2.721], [3.079, 1.539, -2.721], [6.157, 4.618, -2.721], [6.157, 1.539, -2.721], [4.618, 1.539, -1.633], [4.618, 4.618, -1.633], [1.539, 1.539, -1.633], [1.539, 4.618, -1.633], [4.618, 3.079, -0.544], [4.618, 0.0, -0.544], [1.539, 3.079, -0.544], [1.539, 0.0, -0.544], [0.0, 0.0, 0.544], [0.0, 3.079, 0.544], [3.079, 0.0, 0.544], [3.079, 3.079, 0.544], [0.0, 1.539, 1.633], [0.0, 4.618, 1.633], [3.079, 1.539, 1.633], [3.079, 4.618, 1.633], [1.539, 4.618, 2.721], [1.539, 1.539, 2.721], [4.618, 4.618, 2.721], [4.618, 1.539, 2.721], [1.539, 0.0, 3.81], [1.539, 3.079, 3.81], [4.618, 0.0, 3.81], [4.618, 3.079, 3.81], [3.078, 3.078, 4.894], [3.078, 0.0, 4.894], [6.157, 3.078, 4.894], [6.157, -0.0, 4.894], [3.078, 1.539, 5.983], [3.078, 4.618, 5.983], [-0.0, 4.618, 5.983], [6.157, 1.539, 5.983], [4.618, 4.617, 7.066], [1.539, 1.539, 7.066], [1.539, 4.617, 7.066], [4.618, 1.539, 7.066], [4.618, 6.156, 8.149], [1.539, -0.0, 8.149], [4.618, 3.078, 8.149], [1.539, 3.078, 8.149], [3.078, 3.078, 9.237], [3.078, -0.0, 9.237], [-0.0, -0.0, 9.238], [-0.0, 3.078, 9.238], [3.078, 1.539, 10.41], [3.079, 4.617, 10.41], [6.157, 4.617, 10.411], [6.157, 1.539, 10.411], [1.539, 3.076, 11.499], [1.54, -0.002, 11.499], [4.618, -0.001, 11.499], [4.618, 3.078, 11.499], [0.0, 1.536, 13.495], [0.0, 4.614, 13.494], [3.079, 4.614, 13.495], [3.079, 1.536, 13.496], [1.539, -0.004, 15.248], [1.539, 3.075, 15.248], [4.618, -0.004, 15.248], [4.618, 3.075, 15.248], [3.079, 1.535, 17.094], [3.079, 4.614, 17.095], [0.0, 1.535, 17.095], [0.0, 4.614, 17.096], [1.539, -0.004, 18.924], [1.54, 3.074, 18.924], [4.617, -0.004, 18.924], [4.618, 3.074, 18.924], [3.078, 1.534, 20.753], [3.078, 4.613, 20.752], [-0.0, 1.534, 20.752], [-0.0, 4.613, 20.751], [1.539, -0.006, 22.615], [1.539, 3.073, 22.615], [4.618, -0.006, 22.615], [4.618, 3.073, 22.615]]}}, {"contact_face": "(100)", "contact_strains_percent": [4.5, 4.5], "area_angstrom2": 47.4, "formula": "C45Pd20Sc16Si50", "electron_barrier_eV": 0.73, "hole_barrier_eV": 1.49, "interface_energy_J_per_m2": 1.35, "k_mesh": [4, 4, 1], "largest_force_eV_per_angstrom": 0.054, "relaxation_settled": true, "thickest_mixed_layer_angstrom": 0.0, "contact_atoms": 36, "contact_atoms_over_3.6_angstrom_from_the_semiconductors": 24, "structure_from_the_learned_potential": {"lattice_angstrom": [[3.079, 6.157, 0.0], [-6.157, 3.079, 0.0], [0.788, -0.809, 35.507]], "species": ["Pd", "Pd", "Pd", "Pd", "Sc", "Sc", "Sc", "Sc", "Pd", "Pd", "Pd", "Pd", "Si", "Si", "Si", "Si", "Si", "C", "C", "C", "C", "C", "Si", "Si", "Si", "Si", "Si", "C", "C", "C", "C", "C", "Si", "Si", "Si", "Si", "Si", "C", "C", "C", "C", "C", "Si", "Si", "Si", "Si", "Si", "C", "C", "C", "C", "C", "Si", "Si", "Si", "Si", "Si", "C", "C", "C", "C", "C", "Si", "Si", "Si", "Si", "Si", "C", "C", "C", "C", "C", "Si", "Si", "Si", "Si", "Si", "C", "C", "C", "C", "C", "Si", "Si", "Si", "Si", "Si", "C", "C", "C", "C", "C", "Si", "Si", "Si", "Si", "Si", "C", "C", "C", "C", "C", "Si", "Si", "Si", "Si", "Si", "Pd", "Pd", "Pd", "Pd", "Sc", "Sc", "Sc", "Sc", "Pd", "Pd", "Pd", "Pd", "Sc", "Sc", "Sc", "Sc", "Pd", "Pd", "Pd", "Pd", "Sc", "Sc", "Sc", "Sc"], "cartesian_positions_angstrom": [[-1.638, 6.837, -15.28], [1.624, 5.502, -15.278], [-2.925, 3.897, -15.135], [-0.153, 2.308, -15.134], [-5.255, 3.116, -13.687], [-3.985, 6.154, -13.695], [-2.424, 1.591, -13.32], [-0.655, 4.607, -13.33], [-1.799, 6.986, -12.46], [1.793, 5.366, -12.451], [-3.086, 4.243, -12.169], [0.007, 1.949, -12.164], [-4.615, 4.625, -10.372], [-1.714, 1.54, -10.353], [-1.368, 4.624, -10.354], [1.148, 4.636, -10.329], [-1.156, 7.686, -10.328], [-4.612, 3.082, -9.291], [1.533, 3.087, -9.29], [1.516, 6.151, -9.243], [-1.517, 6.172, -9.244], [-1.54, 3.083, -9.238], [-3.084, 9.219, -8.204], [-3.073, 6.181, -8.203], [-3.074, 3.101, -8.164], [-0.006, 3.064, -8.164], [0.0, 6.161, -8.129], [-3.079, 7.7, -7.092], [0.004, 1.521, -7.094], [-3.084, 4.643, -7.092], [0.002, 4.607, -7.069], [-3.082, 1.558, -7.069], [-4.619, 4.62, -5.995], [-1.535, 1.54, -5.991], [-1.544, 4.62, -5.99], [-1.544, 7.703, -5.988], [1.543, 4.615, -5.989], [-4.619, 3.083, -4.899], [1.54, 3.078, -4.899], [1.54, 6.157, -4.901], [-1.54, 3.08, -4.901], [-1.54, 6.161, -4.9], [0.0, 6.157, -3.81], [-3.079, 3.079, -3.81], [-3.079, 6.157, -3.81], [0.0, 0.0, -3.81], [0.0, 3.079, -3.81], [-3.079, 1.539, -2.721], [-3.079, 4.618, -2.721], [-3.079, 7.696, -2.721], [0.0, 1.539, -2.721], [0.0, 4.618, -2.721], [1.539, 4.618, -1.633], [-1.539, 1.539, -1.633], [-1.539, 4.618, -1.633], [-1.539, 7.696, -1.633], [-4.618, 4.618, -1.633], [1.539, 6.157, -0.544], [-1.539, 3.079, -0.544], [-1.539, 6.157, -0.544], [-4.618, 3.079, -0.544], [1.539, 3.079, -0.544], [-3.079, 6.157, 0.544], [0.0, 0.0, 0.544], [0.0, 3.079, 0.544], [0.0, 6.157, 0.544], [-3.079, 3.079, 0.544], [-3.079, 7.696, 1.633], [0.0, 1.539, 1.633], [0.0, 4.618, 1.633], [-3.079, 1.539, 1.633], [-3.079, 4.618, 1.633], [-1.539, 4.618, 2.721], [-1.539, 7.696, 2.721], [-4.618, 4.618, 2.721], [1.539, 4.618, 2.721], [-1.539, 1.539, 2.721], [-1.539, 6.157, 3.81], [-4.618, 3.079, 3.81], [1.539, 3.079, 3.81], [1.539, 6.157, 3.81], [-1.539, 3.079, 3.81], [-0.0, 3.071, 4.902], [0.003, 6.159, 4.899], [-3.081, 3.072, 4.899], [-3.078, 6.159, 4.902], [0.0, -0.003, 4.905], [0.015, 4.618, 5.979], [-3.093, 4.612, 5.98], [-3.076, 1.537, 6.002], [-0.021, 1.531, 6.003], [-3.056, 7.699, 6.003], [-1.539, 4.614, 7.042], [-4.635, 4.617, 7.076], [1.558, 4.609, 7.075], [-1.516, 7.688, 7.112], [-1.558, 1.541, 7.114], [1.539, 3.074, 8.148], [-1.53, 6.131, 8.153], [-1.548, 3.097, 8.156], [-4.613, 3.079, 8.202], [1.537, 6.147, 8.2], [-0.013, 5.761, 9.231], [-3.063, 3.463, 9.243], [-3.077, 5.98, 9.26], [-0.0, 3.246, 9.266], [3.08, 6.15, 9.28], [0.382, 1.517, 11.076], [-3.468, 7.693, 11.072], [-2.327, 2.803, 11.363], [-0.713, 6.389, 11.367], [-3.106, 5.253, 12.217], [0.042, 3.941, 12.255], [-4.622, 2.422, 12.578], [1.564, 6.772, 12.618], [0.736, 1.672, 14.04], [-3.806, 7.529, 14.042], [-2.167, 2.984, 14.191], [-0.877, 6.199, 14.182], [-1.526, 8.455, 15.659], [1.553, 6.894, 15.715], [-3.091, 5.306, 15.542], [0.042, 3.875, 15.596], [-5.441, 4.622, 17.211], [-2.215, 3.056, 17.246], [-3.788, 7.648, 17.171], [-0.809, 6.132, 17.205], [-1.51, 8.47, 18.739], [1.501, 6.909, 18.872], [-3.076, 5.34, 18.703], [0.07, 3.823, 18.831]]}, "structure_relaxed_in_r2scan": {"lattice_angstrom": [[3.079, 6.157, 0.0], [-6.157, 3.079, 0.0], [0.776, -0.785, 35.402]], "species": ["Pd", "Pd", "Pd", "Pd", "Sc", "Sc", "Sc", "Sc", "Pd", "Pd", "Pd", "Pd", "Si", "Si", "Si", "Si", "Si", "C", "C", "C", "C", "C", "Si", "Si", "Si", "Si", "Si", "C", "C", "C", "C", "C", "Si", "Si", "Si", "Si", "Si", "C", "C", "C", "C", "C", "Si", "Si", "Si", "Si", "Si", "C", "C", "C", "C", "C", "Si", "Si", "Si", "Si", "Si", "C", "C", "C", "C", "C", "Si", "Si", "Si", "Si", "Si", "C", "C", "C", "C", "C", "Si", "Si", "Si", "Si", "Si", "C", "C", "C", "C", "C", "Si", "Si", "Si", "Si", "Si", "C", "C", "C", "C", "C", "Si", "Si", "Si", "Si", "Si", "C", "C", "C", "C", "C", "Si", "Si", "Si", "Si", "Si", "Pd", "Pd", "Pd", "Pd", "Sc", "Sc", "Sc", "Sc", "Pd", "Pd", "Pd", "Pd", "Sc", "Sc", "Sc", "Sc", "Pd", "Pd", "Pd", "Pd", "Sc", "Sc", "Sc", "Sc"], "cartesian_positions_angstrom": [[-1.686, 6.802, -15.276], [1.704, 5.5, -15.288], [-2.842, 3.886, -15.075], [-0.249, 2.292, -15.064], [-5.218, 3.11, -13.704], [-4.005, 6.114, -13.703], [-2.422, 1.615, -13.196], [-0.66, 4.544, -13.2], [-1.802, 6.97, -12.483], [1.81, 5.332, -12.489], [-3.133, 4.267, -12.144], [0.055, 1.875, -12.146], [-4.615, 4.623, -10.339], [-1.689, 1.55, -10.338], [-1.395, 4.612, -10.338], [1.187, 4.632, -10.344], [-1.19, 7.689, -10.341], [-4.607, 3.077, -9.282], [1.527, 3.088, -9.282], [1.513, 6.148, -9.246], [-1.515, 6.17, -9.244], [-1.539, 3.081, -9.224], [-3.088, 9.215, -8.2], [-3.07, 6.183, -8.199], [-3.074, 3.099, -8.156], [-0.005, 3.063, -8.156], [-0.001, 6.159, -8.13], [-3.079, 7.699, -7.086], [0.004, 1.52, -7.089], [-3.083, 4.641, -7.088], [0.002, 4.608, -7.065], [-3.081, 1.553, -7.066], [-4.618, 4.619, -5.994], [-1.536, 1.538, -5.989], [-1.544, 4.621, -5.989], [-1.543, 7.701, -5.987], [1.542, 4.616, -5.987], [-4.618, 3.082, -4.899], [1.539, 3.077, -4.899], [1.54, 6.157, -4.899], [-1.539, 3.08, -4.9], [-1.54, 6.16, -4.899], [0.0, 6.157, -3.81], [-3.079, 3.079, -3.81], [-3.079, 6.157, -3.81], [0.0, 0.0, -3.81], [0.0, 3.079, -3.81], [-3.079, 1.539, -2.721], [-3.079, 4.618, -2.721], [-3.079, 7.696, -2.721], [0.0, 1.539, -2.721], [0.0, 4.618, -2.721], [1.539, 4.618, -1.633], [-1.539, 1.539, -1.633], [-1.539, 4.618, -1.633], [-1.539, 7.696, -1.633], [-4.618, 4.618, -1.633], [1.539, 6.157, -0.544], [-1.539, 3.079, -0.544], [-1.539, 6.157, -0.544], [-4.618, 3.079, -0.544], [1.539, 3.079, -0.544], [-3.079, 6.157, 0.544], [0.0, 0.0, 0.544], [0.0, 3.079, 0.544], [0.0, 6.157, 0.544], [-3.079, 3.079, 0.544], [-3.079, 7.696, 1.633], [0.0, 1.539, 1.633], [0.0, 4.618, 1.633], [-3.079, 1.539, 1.633], [-3.079, 4.618, 1.633], [-1.539, 4.618, 2.721], [-1.539, 7.696, 2.721], [-4.618, 4.618, 2.721], [1.539, 4.618, 2.721], [-1.539, 1.539, 2.721], [-1.539, 6.157, 3.81], [-4.618, 3.079, 3.81], [1.539, 3.079, 3.81], [1.539, 6.157, 3.81], [-1.539, 3.079, 3.81], [-0.001, 3.074, 4.9], [0.003, 6.159, 4.899], [-3.081, 3.074, 4.899], [-3.077, 6.159, 4.9], [0.0, -0.001, 4.904], [0.013, 4.618, 5.979], [-3.09, 4.614, 5.979], [-3.078, 1.538, 5.998], [-0.02, 1.534, 6.0], [-3.057, 7.698, 5.999], [-1.538, 4.615, 7.043], [-4.635, 4.62, 7.071], [1.559, 4.611, 7.07], [-1.516, 7.686, 7.111], [-1.56, 1.545, 7.111], [1.541, 3.076, 8.139], [-1.527, 6.13, 8.157], [-1.548, 3.1, 8.158], [-4.613, 3.087, 8.196], [1.538, 6.143, 8.194], [-0.006, 5.806, 9.251], [-3.067, 3.427, 9.252], [-3.085, 6.007, 9.257], [0.01, 3.225, 9.256], [3.08, 6.147, 9.257], [0.333, 1.48, 11.066], [-3.426, 7.742, 11.069], [-2.344, 2.823, 11.392], [-0.745, 6.399, 11.389], [-3.169, 5.275, 12.145], [0.088, 3.954, 12.139], [-4.632, 2.453, 12.598], [1.541, 6.759, 12.603], [0.673, 1.726, 14.001], [-3.767, 7.492, 14.0], [-2.071, 2.991, 14.18], [-0.965, 6.214, 14.174], [-1.52, 8.46, 15.644], [1.536, 6.904, 15.684], [-3.138, 5.269, 15.513], [0.076, 3.931, 15.549], [-5.548, 4.664, 17.169], [-2.092, 3.073, 17.21], [-3.703, 7.616, 17.103], [-0.895, 6.14, 17.152], [-1.503, 8.513, 18.646], [1.465, 6.935, 18.821], [-3.078, 5.303, 18.63], [0.103, 3.84, 18.803]]}}], "notes_on_the_results": {"notes": ["at electron barriers under 0.02 eV the Fermi level is inside r²SCAN's own conduction band, whose electrons may hold the barrier up", "the search could add or remove atoms at the chemical potentials given, as if from a reservoir, and the interface energy includes what that gained; had the two crystals been their only source, with pure elements left over, the same cells would give 1.96 J/m², or less if those elements reacted in turn"]}, "run_times": ["structure search with the learned potential PET-MAD, 5 runs (112 to 152 atoms): 433 to 887 s each on 16 vCPUs (AMD EPYC, Intel Xeon).", "r²SCAN relaxation in our DFT code, 4 runs (112 to 152 atoms): 81 to 193 s each on 16 vCPUs (AMD EPYC, Intel Xeon).", "r²SCAN single point in our DFT code (152 atoms): 390 s on 16 vCPUs (AMD EPYC).", "r²SCAN single point in our DFT code, 3 runs (112 to 131 atoms): 80 to 92 s each on 16 vCPUs (AMD EPYC, Intel Xeon)."]}